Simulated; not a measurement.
{"step": "Rh(CH2CHCH2)(CO)2* → Rh(CH2CCH2)(CO)2* + H*", "covered_by": "H*, 20 in the cell, or 12.6 a nm²", "face": "MnP-type RhSi(011)", "about": "Part of a network of reactions for the thermal atomic layer deposition of RhSi on itself. The slab was cut from the crystal at rev-vdW-DF2's lattice (a = 5.570, b = 3.107, c = 6.393 Å), and is 7.0 Å thick, with its lowest 50% of atoms held and Si outermost. In rev-vdW-DF2 it had the lowest surface energy of 38 endings of 9 low-index faces that aren't polar, each in its smallest cell, at chemical potentials midway between those of the film's equilibria with its two neighbouring solids. In rev-vdW-DF2's tests of this slab with Cl, CO and an adatom, a finer k-mesh than the energies' moved an energy of adsorption by up to 0.02 eV (1.2%), and more held layers by 0.05 eV (3.8%), where the percentages are of those energies' mean size. The film is taken to be this form of the crystal, though it may grow in another, or be amorphous.", "method": "Plane-wave PAW DFT in our DFT code. rev-vdW-DF2 made the structures and vibrations, from starts that learned potentials proposed, and r²SCAN+rVV10, optB88-vdW and RPBE are single points on those structures. optB88-vdW is close kin to rev-vdW-DF2, so their agreement shows little. RPBE has no dispersion, so it binds large fragments too weakly, to the slab and to each other. A star marks what is adsorbed. Energies are electronic, with no zero-point energy unless they say so. PET-MAD ran with D3 dispersion. The slab is Rh48Si48, with its lowest 48 atoms held, in a cell of 1.58 nm² by 25 Å, with a dipole correction. Its k-mesh is 2×2 shifted for structures and 2×2 shifted for energies, which are extrapolated from a Gaussian smearing of 0.2 eV. Each energy had a search for lower electronic states. rev-vdW-DF2's also tested for a magnet, and the other methods have spin only where it found one. In a bond or a structure the slab's atoms are marked (s) and the layer's (l), and z is from the slab's highest atom under the layer alone. Atoms count as bonded within 1.22 times the sum of their covalent radii plus 0.1 Å, and hollows of different stacking aren't told apart. Wavenumbers are with the slab held still, so by the reduced mass the stretch of a bond to one of its atoms is too low, by up to about half where that atom is much the lighter. The layer is held still too, so the stretch of a heavy atom's bond to one of its light atoms can be several times too low. The layer's copies are spectators, and whatever the equation names is added to them. Every structure has that same count, which stay whole on the slab but are arranged anew, and its energy is taken against the layer alone, as its own search arranged it, which needn't be the lowest way. What is added can squeeze the spectators into the rest of a small cell, which can cost more than on a wide face at this coverage. Only a metal atom that is added, bare or in a complex, may bond to spectators, and not if one of its ligands is their like. Any other bond to one counts as another species, and so as another step. Whether such a layer would form, or last at a process's temperature, isn't tested here. Each reactant and product is at its lowest found, in a cell of its own with the whole layer. But Rh(CH2CHCH2)(CO)2* was sought by landing the free molecule, so a lower form may lie behind a barrier. A path may pass through such a form, and the values still count from the given one.", "the_layer_alone_in_rev-vdW-DF2": {"copies_by_their_bonds": {"H to 1 Rh": 12, "H to 1 Si": 8}}, "search": "The learned potential PET-MAD began 18 scans and 40 guesses with the bonds half made, tried tops in 64 further arrangements of the spectators, and refined the lowest. DFT tried 2 of its lowest paths, and a lower one may exist. Moves between sites, of the spectators too, are taken to be faster than the step.", "known_errors": ["Against 15 barriers of small molecules on Ru, Rh, Ir and NiAl, derived from measurements (three are those of functionals that match molecular beams, one of them RPBE), the mean absolute error was 0.41 eV (46% of the mean size) in rev-vdW-DF2, 0.50 (55%) in r²SCAN+rVV10, 0.35 (39%) in optB88-vdW and 0.16 (18%) in RPBE. On average rev-vdW-DF2 put the 7 from the gas 0.56 eV (77%) too low, the 5 splittings on the surface 0.29 eV (31%) too low and the 3 recombinations 0.28 eV (22%) too high. In rev-vdW-DF2, 29 differences between them of over 0.2 eV (0.87 on average) were 58% off, and 86% had the right sign. So rev-vdW-DF2 missed our pass mark (0.2 eV and 25%, with differences under 50% off and 85% right in sign). RPBE met it. Trends between faces are barely tested. No measured case had a halogen, a precursor or a large ligand, or was on Mo or a silicide.", "In all 26 whole reactions that were checked against tabulated enthalpies (of metal halides, carbonyls and RuO₄), all four methods put the way from the gaseous precursor to the film too far uphill, by a mean 1.6 to 1.9 eV a molecule (47% to 57% of the mean size). Their spread doesn't show this error, and how it's shared among the steps is unknown.", "That check is of clean faces. Among spectators only two values were checked, water's binding among O on Ru and CO's barrier to burning among O on Rh (with 0.44 of a layer, against the measured 0.5), and the mean absolute error was 0.18 eV (20% of the mean size) in rev-vdW-DF2, 0.33 (37%) in r²SCAN+rVV10, 0.18 (21%) in optB88-vdW and 0.27 (30%) in RPBE. These are too few for a pass.", "A lower arrangement may exist. A fragment that is no step's reactant has seldom had such a start.", "Of 161 random states and tops on covered faces, a search twice as long from another seed found one lower by over 0.1 eV for 29 (18%), by 1.12 eV at most, and only a higher one for 25. It found one for 1 of the 2 that had none.", "In 14 random cases with no spin in the narrower cells, VASP's r²SCAN+rVV10 gave the saddles' heights over their two ends within 0.008 eV of this program's on average (1.0% of their mean size), and 0.04 eV at worst."], "outcome": "The top is a saddle that was converged on DFT's forces, with a negative curvature along its mode. DFT relaxations from its two sides gave the structures before and after it. Those could stop at 0.05 eV/Å, so either may be a shelf and no true minimum.", "top_above_the_reactants_eV": {"covered": {"rev-vdW-DF2": 1.95, "r²SCAN+rVV10": 2.13, "optB88-vdW": 2.0, "RPBE": 1.86, "range": "0.27 eV, 14% of their mean size (0.18 eV without RPBE)"}, "clean": {"rev-vdW-DF2": 1.81, "r²SCAN+rVV10": 1.97, "optB88-vdW": 1.81, "RPBE": 1.72}}, "top_above_the_free_molecule_eV": {"covered": {"rev-vdW-DF2": 0.26, "r²SCAN+rVV10": 0.29, "optB88-vdW": 0.51, "RPBE": 2.29, "range": "2.03 eV, 242% of their mean size (0.25 eV without RPBE)", "signs": "agree"}, "clean": {"rev-vdW-DF2": -1.02, "r²SCAN+rVV10": -1.18, "optB88-vdW": -0.92, "RPBE": 0.68}}, "rise_of_the_top_from_the_clean_face_eV": {"rev-vdW-DF2": 1.28, "r²SCAN+rVV10": 1.48, "optB88-vdW": 1.43, "RPBE": 1.6, "range": "0.32 eV, 22% of their mean size (0.20 eV without RPBE)", "signs": "agree"}, "entrance": "PET-MAD pressed the molecule through the layer onto the slab and lifted it off in several ways, and DFT relaxed only the highest point of the lowest one or two, with the height of its centre held and springs that keep its bonds from stretching far, which can raise it. A point whose layer then moved by over 0.8 Å is passed over, so the easiest way in may be lower. It lay 3.8 Å from the slab, and at -0.29 eV against the free molecule in rev-vdW-DF2. So no clear barrier over the gas was seen, but the potential may hide one further in.", "rates": {"about": "By transition-state theory, at kT/h over the highest in free energy of the top and the two sides, with no tunnelling, diffusion or count of equivalent paths. Where two fragments meet, a constant is per site, and is to be multiplied by both coverages. The adsorbate's atoms vibrate harmonically on a rigid slab, with imaginary modes and those under 50 cm⁻¹ raised to that, which understates the entropy of what is loosely bound. They leave out the layer's own vibrations and the entropy of its arrangements. The products apart have no energy here, so no rise to them is counted.", "°C": [200, 300, 400], "forward": {"rev-vdW-DF2_zero_point_change_to_the_top_eV": -0.21, "rev-vdW-DF2_prefactor_over_the_top_at_300_°C_per_s": "2.2e+13", "log10_rate_constant_per_s": {"rev-vdW-DF2": [-5.3, -2.0, 0.4], "r²SCAN+rVV10": [-7.2, -3.6, -1.0], "optB88-vdW": [-5.9, -2.4, 0.0], "RPBE": [-4.3, -1.2, 1.1], "range": [2.9, 2.4, 2.1], "range_without_RPBE": [1.9, 1.6, 1.4]}}, "from_the_gas": {"about": "Of an ideal gas that is trapped at every collision, and then either leaves or takes this step, on 15 sites a nm². It assumes a free way to where the path begins, which may be a ready hole in the layer, so the real chance may be orders of magnitude lower.", "collisions_per_site_and_s_at_10_Pa": [5700.0, 5200.0, 4800.0], "log10_chance_per_collision_if_the_way_in_is_free": {"rev-vdW-DF2": [-8.7, -8.3, -8.0], "r²SCAN+rVV10": [-9.0, -8.6, -8.2], "optB88-vdW": [-11.3, -10.4, -9.8], "RPBE": [-30.2, -26.1, -23.1], "range": [21.5, 17.8, 15.1], "range_without_RPBE": [2.6, 2.1, 1.8]}}}, "in_rev-vdW-DF2": {"apart": {"Rh(CH2CHCH2)(CO)2*": "Rh to 4 Rh and 2 Si; C to 1 Si; C to 1 Rh (×2); Rh to a spectator's H", "H*": "H to 1 Rh"}, "along_the_path": {"before": {"eV_against_the_top_on_the_structures_mesh": -1.99, "parting_C5–H6_Å": 1.09, "bonded": "Rh to 4 Rh and 2 Si; C to 1 Si; C to 1 Rh (×2); Rh to a spectator's H"}, "top": {"eV_against_the_top_on_the_structures_mesh": 0.0, "parting_C5–H6_Å": 1.64, "bonded": "Rh to 4 Rh and 2 Si; C to 1 Si; C to 1 Rh (×2); Rh to a spectator's H"}, "after": {"eV_against_the_top_on_the_structures_mesh": -0.23, "parting_C5–H6_Å": 2.34, "bonded": "Rh to 4 Rh and 2 Si; C to 1 Si; H to 1 Rh; C to 1 Rh (×2); Rh to a spectator's H"}}, "at_the_top": {"bonds_to_the_slab_Å": {"Rh1–Si(s)": [2.46, 2.53], "Rh1–Rh(s)": [2.74, 2.75, 2.85, 2.87], "C2–Si(s)": [1.92], "C10–Rh(s)": [2.08], "C12–Rh(s)": [2.1]}, "own_bonds_Å": {"Rh1–C5": 2.19, "C2–C5": 1.49, "Rh1–H6": 1.72, "C5–C7": 1.34, "Rh1–C10": 2.04, "C10–O11": 1.17, "Rh1–C12": 2.02, "C12–O13": 1.17}, "bader_charge_e": -1.03, "bader_charges_e": {"Rh1": 0.14, "C2": -0.61, "C5": -0.19, "C7": -0.03, "C10": 0.83, "O11": -1.09, "C12": 0.84, "O13": -1.08}, "work_function_eV": {"the_layer_alone": 5.13, "with_it": 5.12}, "wavenumbers_cm-1": "935i 60 90 103 139 145 164 173 219 239 256 318 337 353 389 406 445 455 474 501 588 629 707 891 899 927 1042 1056 1100 1357 1386 1444 1597 1829 1853 2906 2961 3013 3127", "to_the_nearest_spectators_Å": ["Rh1–H(l) 1.78", "H6–H(l) 2.26", "O13–H(l) 2.32"], "structure_Å": "Rh1 0.00 0.00 0.76; C2 2.22 -1.45 2.03; H3 3.26 -1.44 2.41; H4 1.74 -2.40 2.33; C5 1.39 -0.28 2.44; H6 1.52 0.70 1.13; C7 1.46 0.41 3.58; H8 2.14 0.07 4.37; H9 0.86 1.30 3.78; C10 -0.44 1.90 1.34; O11 -0.53 2.45 2.37; C12 -1.88 -0.48 1.34; O13 -2.44 -0.66 2.35; Si(s) 0.06 0.03 -1.69; Rh(s) -2.29 -0.32 -0.72; Rh(s) 2.07 1.16 -0.84; Rh(s) -0.66 2.22 -0.70; Rh(s) -0.22 -2.33 -0.87; Si(s) 2.05 -1.35 0.13; H(l) -0.06 -1.78 0.82; H(l) 2.70 2.42 0.26; H(l) -4.36 -1.67 1.51"}}, "notes": ["In RPBE the reactant lies above the free molecule at this structure, so barriers and rates from that state mean little there."], "run_times": ["a search for a fragment's layers with the learned potential PET-MAD (134 atoms): 4,256 s on 16 vCPUs (AMD EPYC).", "anneals by molecular dynamics, and relaxations with a learned potential, and not DFT (116 atoms): 100 s on one shared H100.", "relaxations with a learned potential, and not DFT (116 atoms): 1 s on one shared H100.", "rev-vdW-DF2 relaxation of a slab in our DFT code, 5 runs (116 atoms): 66 to 416 s each on 16 vCPUs (AMD EPYC, Intel Xeon).", "rev-vdW-DF2 single point on a slab in our DFT code, with a search for lower electronic states, 4 runs (116 to 129 atoms): 105 to 377 s each on 16 vCPUs (AMD EPYC, Intel Xeon).", "a search for a fragment's poses with the learned potential PET-MAD (109 atoms): 1,769 s on 16 vCPUs (AMD EPYC).", "a search for a step's saddles with the learned potential PET-MAD, 2 runs (109 to 129 atoms): 1,279 to 2,216 s each on 16 vCPUs (AMD EPYC).", "a search for a fragment's poses among spectators with the learned potential PET-MAD (129 atoms): 1,085 s on 16 vCPUs (AMD EPYC).", "rev-vdW-DF2 search for a saddle and its ends in our DFT code, with the learned potential PET-MAD choosing the steps (129 atoms): 1,733 s on 16 vCPUs (Intel Xeon).", "r²SCAN+rVV10 single point on a slab in our DFT code, with a search for lower electronic states, 2 runs (116 to 129 atoms): 126 to 170 s each on 16 vCPUs (AMD EPYC).", "optB88-vdW single point on a slab in our DFT code, with a search for lower electronic states, 2 runs (116 to 129 atoms): 55 to 157 s each on 16 vCPUs (AMD EPYC, Intel Xeon).", "RPBE single point on a slab in our DFT code, with a search for lower electronic states, 2 runs (116 to 129 atoms): 32 to 49 s each on 16 vCPUs (AMD EPYC, Intel Xeon).", "rev-vdW-DF2 force constants of an adsorbate by finite differences in our DFT code, 3 runs (129 atoms): 966 to 1,393 s each on 16 vCPUs (AMD EPYC, Intel Xeon)."]}